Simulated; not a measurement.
{"formula": "Cu2C3S3", "space_group": "P-1", "property": "shifts of the vibrations at Γ with pressure", "method": {"name": "harmonic modes at Γ, from force constants by perturbation theory in r²SCAN, in cells with 2% less and more volume, with the shape and atoms relaxed", "program": "The DFT code, with our own scripts for the modes and their slopes", "known_error": "In our only test on a metal, Sb, the slope was nearly twice the measured one, while in 14 insulators without moments, half of 62 measured slopes, all under 10 cm⁻¹ per GPa, were met within 0.4."}, "notes": ["A Grüneisen parameter is −d ln ν/d ln V, and a slope is that times the frequency over the bulk modulus, both at zero pressure and 0 K.", "Under 50 cm⁻¹ neither a Grüneisen parameter nor a slope counts as a value, since a small error in the forces can change them much.", "In our tests, two codes' Grüneisen parameters differed by up to 0.15 for lines above 170 cm⁻¹, and mostly by up to 0.4 for those from 90 to 150, and none under 90 was compared. For a line near 90 cm⁻¹ that pressure softens fast, they were −5.9 and −4.4.", "In our tests on 20 non-magnetic metals in r²SCAN, 1.5 times the k-points along each axis changed the highest line's Grüneisen parameter by 3% or less in 18, and by 10 and 14% in the other two.", "The cell's angles change too, so the axes' changes needn't add up to the volume's.", "The k-points can move a metal's low modes far: in our tests a denser mesh raised one by half in one metal, and made a large imaginary one real in another.", "The remaining notes are on the crystal's structure and ground state.", "r²SCAN puts Cu's and Ag's filled d levels too high, so such a compound's gap is typically 0.6 to 1.1 eV too narrow, and can close."], "caution": "Some of these results are doubtful; see the notes after them.", "structure": {"cell": {"a": 3.878, "b": 8.24, "c": 8.318, "alpha": 63.42, "beta": 83.74, "gamma": 83.48}, "sites": [["Cu", "1a", 0, 0, 0], ["Cu", "1f", 0.5, 0, 0.5], ["Cu", "2i", 0.2037, 0.6289, 0.4761], ["C", "2i", 0.306, 0.5927, 0.09], ["C", "2i", 0.3808, 0.6832, 0.9039], ["C", "2i", 0.4288, 0.4109, 0.1848], ["S", "2i", 0.0436, 0.7063, 0.1981], ["S", "2i", 0.2358, 0.9118, 0.7845], ["S", "2i", 0.3563, 0.2994, 0.4208]], "relaxed_in": "r²SCAN", "starting_structure": "a calculated one from the Open Quantum Materials Database"}, "values": {"highest_mode_slope_cm-1_per_GPa": 5.2, "highest_mode_gruneisen_parameter": 0.16, "least_gruneisen_parameter_of_modes_from_50_cm-1": -0.6, "modes": [{"frequency_cm-1": 40, "symmetry": "Au", "allowed_in": "infrared", "gruneisen_parameter": null, "slope_cm-1_per_GPa": null, "kinetic_energy_and_motion": "Cu 78%, S 19%"}, {"frequency_cm-1": 57, "symmetry": "Ag", "allowed_in": "Raman", "gruneisen_parameter": 5.7, "slope_cm-1_per_GPa": 7.0, "kinetic_energy_and_motion": "Cu 80%, S 18%"}, {"frequency_cm-1": 73, "symmetry": "Ag", "allowed_in": "Raman", "gruneisen_parameter": 2.0, "slope_cm-1_per_GPa": 3.2, "kinetic_energy_and_motion": "Cu 58%, S 40%"}, {"frequency_cm-1": 79, "symmetry": "Au", "allowed_in": "infrared", "gruneisen_parameter": 0.4, "slope_cm-1_per_GPa": 0.7, "kinetic_energy_and_motion": "Cu 57%, S 41%"}, {"frequency_cm-1": 80, "symmetry": "Ag", "allowed_in": "Raman", "gruneisen_parameter": 1.0, "slope_cm-1_per_GPa": 1.7, "kinetic_energy_and_motion": "Cu 55%, S 42%"}, {"frequency_cm-1": 92, "symmetry": "Au", "allowed_in": "infrared", "gruneisen_parameter": -0.6, "slope_cm-1_per_GPa": -1.2, "kinetic_energy_and_motion": "Cu 89%"}, {"frequency_cm-1": 102, "symmetry": "Au", "allowed_in": "infrared", "gruneisen_parameter": 0.3, "slope_cm-1_per_GPa": 0.6, "kinetic_energy_and_motion": "S 53%, Cu 45%"}, {"frequency_cm-1": 108, "symmetry": "Au", "allowed_in": "infrared", "gruneisen_parameter": -0.1, "slope_cm-1_per_GPa": -0.3, "kinetic_energy_and_motion": "Cu 79%"}, {"frequency_cm-1": 119, "symmetry": "Ag", "allowed_in": "Raman", "gruneisen_parameter": 1.1, "slope_cm-1_per_GPa": 2.7, "kinetic_energy_and_motion": "Cu 55%, S 44%"}, {"frequency_cm-1": 147, "symmetry": "Ag", "allowed_in": "Raman", "gruneisen_parameter": 1.3, "slope_cm-1_per_GPa": 4.1, "kinetic_energy_and_motion": "S 84%; turns C₆S₆ groups"}, {"frequency_cm-1": 161, "symmetry": "Au", "allowed_in": "infrared", "gruneisen_parameter": 0.5, "slope_cm-1_per_GPa": 1.7, "kinetic_energy_and_motion": "Cu 69%, S 22%"}, {"frequency_cm-1": 167, "symmetry": "Au", "allowed_in": "infrared", "gruneisen_parameter": 0.4, "slope_cm-1_per_GPa": 1.4, "kinetic_energy_and_motion": "Cu 71%, S 21%"}, {"frequency_cm-1": 182, "symmetry": "Au", "allowed_in": "infrared", "gruneisen_parameter": 0.42, "slope_cm-1_per_GPa": 1.7, "kinetic_energy_and_motion": "Cu 65%, C 20%, S 15%"}, {"frequency_cm-1": 213, "symmetry": "Ag", "allowed_in": "Raman", "gruneisen_parameter": 1.29, "slope_cm-1_per_GPa": 5.9, "kinetic_energy_and_motion": "S 79%; turns C₆S₆ groups"}, {"frequency_cm-1": 215, "symmetry": "Au", "allowed_in": "infrared", "gruneisen_parameter": 0.84, "slope_cm-1_per_GPa": 3.9, "kinetic_energy_and_motion": "C 45%, S 30%, Cu 25%; bends C₆S₆ groups"}, {"frequency_cm-1": 227, "symmetry": "Au", "allowed_in": "infrared", "gruneisen_parameter": 0.91, "slope_cm-1_per_GPa": 4.5, "kinetic_energy_and_motion": "S 50%, Cu 39%; stretches Cu–S"}, {"frequency_cm-1": 251, "symmetry": "Au", "allowed_in": "infrared", "gruneisen_parameter": 0.67, "slope_cm-1_per_GPa": 3.6, "kinetic_energy_and_motion": "Cu 64%, S 24%; stretches Cu–S"}, {"frequency_cm-1": 269, "symmetry": "Ag", "allowed_in": "Raman", "gruneisen_parameter": 1.43, "slope_cm-1_per_GPa": 8.3, "kinetic_energy_and_motion": "S 59%, Cu 28%; stretches Cu–S"}, {"frequency_cm-1": 281, "symmetry": "Au", "allowed_in": "infrared", "gruneisen_parameter": 1.27, "slope_cm-1_per_GPa": 7.7, "kinetic_energy_and_motion": "S 66%, Cu 29%; bends C₆S₆ groups"}, {"frequency_cm-1": 331, "symmetry": "Ag", "allowed_in": "Raman", "gruneisen_parameter": 0.5, "slope_cm-1_per_GPa": 3.6, "kinetic_energy_and_motion": "S 88%; bends C₆S₆ groups"}, {"frequency_cm-1": 333, "symmetry": "Au", "allowed_in": "infrared", "gruneisen_parameter": 0.77, "slope_cm-1_per_GPa": 5.5, "kinetic_energy_and_motion": "S 82%, Cu 15%; bends C₆S₆ groups"}, {"frequency_cm-1": 338, "symmetry": "Ag", "allowed_in": "Raman", "gruneisen_parameter": 0.26, "slope_cm-1_per_GPa": 1.9, "kinetic_energy_and_motion": "S 54%, C 46%; bends C₆S₆ groups"}, {"frequency_cm-1": 347, "symmetry": "Ag", "allowed_in": "Raman", "gruneisen_parameter": 0.42, "slope_cm-1_per_GPa": 3.1, "kinetic_energy_and_motion": "S 54%, C 43%; bends C₆S₆ groups"}, {"frequency_cm-1": 357, "symmetry": "Ag", "allowed_in": "Raman", "gruneisen_parameter": 0.35, "slope_cm-1_per_GPa": 2.7, "kinetic_energy_and_motion": "S 73%, C 27%; bends C₆S₆ groups"}, {"frequency_cm-1": 368, "symmetry": "Ag", "allowed_in": "Raman", "gruneisen_parameter": 0.36, "slope_cm-1_per_GPa": 2.9, "kinetic_energy_and_motion": "S 83%; bends C₆S₆ groups"}, {"frequency_cm-1": 371, "symmetry": "Au", "allowed_in": "infrared", "gruneisen_parameter": 0.49, "slope_cm-1_per_GPa": 4.0, "kinetic_energy_and_motion": "S 86%; bends C₆S₆ groups"}, {"frequency_cm-1": 379, "symmetry": "Ag", "allowed_in": "Raman", "gruneisen_parameter": 0.27, "slope_cm-1_per_GPa": 2.2, "kinetic_energy_and_motion": "C 54%, S 45%; bends C₆S₆ groups"}, {"frequency_cm-1": 383, "symmetry": "Au", "allowed_in": "infrared", "gruneisen_parameter": 0.57, "slope_cm-1_per_GPa": 4.7, "kinetic_energy_and_motion": "S 82%, Cu 17%; bends C₆S₆ groups"}, {"frequency_cm-1": 431, "symmetry": "Ag", "allowed_in": "Raman", "gruneisen_parameter": 0.31, "slope_cm-1_per_GPa": 2.9, "kinetic_energy_and_motion": "S 96%; stretches C–S"}, {"frequency_cm-1": 441, "symmetry": "Au", "allowed_in": "infrared", "gruneisen_parameter": 0.29, "slope_cm-1_per_GPa": 2.7, "kinetic_energy_and_motion": "S 95%; bends C₆S₆ groups"}, {"frequency_cm-1": 580, "symmetry": "Au", "allowed_in": "infrared", "gruneisen_parameter": -0.09, "slope_cm-1_per_GPa": -1.1, "kinetic_energy_and_motion": "C 98%; bends C₆S₆ groups"}, {"frequency_cm-1": 585, "symmetry": "Au", "allowed_in": "infrared", "gruneisen_parameter": -0.04, "slope_cm-1_per_GPa": -0.5, "kinetic_energy_and_motion": "C 98%; bends C₆S₆ groups"}, {"frequency_cm-1": 633, "symmetry": "Ag", "allowed_in": "Raman", "gruneisen_parameter": 0.05, "slope_cm-1_per_GPa": 0.7, "kinetic_energy_and_motion": "C 89%; bends C₆S₆ groups"}, {"frequency_cm-1": 685, "symmetry": "Au", "allowed_in": "infrared", "gruneisen_parameter": 0.34, "slope_cm-1_per_GPa": 5.0, "kinetic_energy_and_motion": "C 63%, S 37%; stretches C–S"}, {"frequency_cm-1": 694, "symmetry": "Au", "allowed_in": "infrared", "gruneisen_parameter": 0.28, "slope_cm-1_per_GPa": 4.1, "kinetic_energy_and_motion": "C 63%, S 37%; stretches C–S"}, {"frequency_cm-1": 713, "symmetry": "Ag", "allowed_in": "Raman", "gruneisen_parameter": -0.07, "slope_cm-1_per_GPa": -1.1, "kinetic_energy_and_motion": "C 100%; bends C₆S₆ groups"}, {"frequency_cm-1": 874, "symmetry": "Ag", "allowed_in": "Raman", "gruneisen_parameter": 0.27, "slope_cm-1_per_GPa": 5.0, "kinetic_energy_and_motion": "C 87%; stretches C–S"}, {"frequency_cm-1": 879, "symmetry": "Ag", "allowed_in": "Raman", "gruneisen_parameter": 0.24, "slope_cm-1_per_GPa": 4.6, "kinetic_energy_and_motion": "C 86%; stretches C–S"}, {"frequency_cm-1": 1105, "symmetry": "Au", "allowed_in": "infrared", "gruneisen_parameter": 0.18, "slope_cm-1_per_GPa": 4.2, "kinetic_energy_and_motion": "C 96%; stretches C–S"}, {"frequency_cm-1": 1161, "symmetry": "Ag", "allowed_in": "Raman", "gruneisen_parameter": 0.25, "slope_cm-1_per_GPa": 6.1, "kinetic_energy_and_motion": "C 96%; stretches C–C symmetrically"}, {"frequency_cm-1": 1310, "symmetry": "Au", "allowed_in": "infrared", "gruneisen_parameter": 0.15, "slope_cm-1_per_GPa": 4.2, "kinetic_energy_and_motion": "C 99%; stretches C–C"}, {"frequency_cm-1": 1317, "symmetry": "Au", "allowed_in": "infrared", "gruneisen_parameter": 0.21, "slope_cm-1_per_GPa": 5.9, "kinetic_energy_and_motion": "C 99%; stretches C–C"}, {"frequency_cm-1": 1340, "symmetry": "Au", "allowed_in": "infrared", "gruneisen_parameter": 0.22, "slope_cm-1_per_GPa": 6.3, "kinetic_energy_and_motion": "C 100%; stretches C–C antisymmetrically"}, {"frequency_cm-1": 1493, "symmetry": "Ag", "allowed_in": "Raman", "gruneisen_parameter": 0.17, "slope_cm-1_per_GPa": 5.6, "kinetic_energy_and_motion": "C 100%; stretches C–C"}, {"frequency_cm-1": 1500, "symmetry": "Ag", "allowed_in": "Raman", "gruneisen_parameter": 0.16, "slope_cm-1_per_GPa": 5.2, "kinetic_energy_and_motion": "C 100%; stretches C–C"}], "bulk_modulus_GPa": 46, "percent_change_of_axes_for_1_percent_of_volume": {"a": 0.71, "b": 0.21, "c": 0.25}}, "ground_state": {"method": "r²SCAN", "program": "dft", "energy_above_hull_meV_per_atom": 177, "magnetic_order": "none"}, "notes_on_the_results": {"notes": ["If it's really a metal, free electrons largely hide the infrared lines.", "A separate calculation of its harmonic spectrum, by frozen waves, found no imaginary mode at its own wavevectors."]}, "run_times": {"this_property": ["r²SCAN relaxation in a fixed cell, 11 runs (16 atoms, 396 k-points): from 32 s (4 steps) to 2.0 min (6 steps) on 16 vCPUs, summing to 10 min.", "r²SCAN DFPT Γ-point phonons with their ground state, 3 runs (16 atoms, 396 k-points): 82 to 88 min each on 16 vCPUs (AMD EPYC), summing to 4.2 h.", "Together these used 70 vCPU-hours."]}}